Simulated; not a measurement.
{"formula": "Y3Al4", "space_group": "Cmcm", "property": "orbital make-up of the electronic states", "method": {"name": "r²SCAN, with Löwdin's projections of the states", "program": "our DFT code", "known_error": "In our tests on 61 crystals, our DFT code and VASP agreed within 0.05 eV on a centre and 1 point on a share nine times in ten, but another choice of orbitals often changes a share by 10 to 60% of itself, and typically moves a centre by 0.1 eV, or by 0.3 for an early metal's d and 0.7 for a metal's p."}, "notes": ["Our DFT code projects the states on free atoms' orbitals, made orthogonal by Löwdin's method, and our own script averages over energy, so counts and shares are approximate.", "A shell's centre is the mean energy of the middle 80% of its filled states, over all its element's atoms, and its marks are the means around their 10% and 90% points. Its count includes its share of the bonds, so a formally empty shell has one too.", "Energies are from the Fermi level, and states are counted down to −17 eV. A shell may have gaps between its marks, so its centre is a mean and needn't be a level. Weight in a distant band can pull a mark far out, and the centre too.", "Densities of states are of both spins, and are converged to about 5%, except beside narrow peaks and in dips. Those at the Fermi level are averaged over about 0.1 eV, so beside a steep edge they take in its tail.", "The rest of the states lies in shells that aren't named, such as most elements' outer s, or in no orbital, as between the atoms. Most metals' empty p shells aren't projected on, so their neighbours' counts and shares take in part of that weight.", "The d shell of Y is wide enough to take in part of the neighbours' states, so its weight in the filled states and at the Fermi level can be too high."], "structure": {"cell": {"a": 4.27, "b": 11.043, "c": 13.968}, "sites": [["Y", "4c", 0, 0.0054, 0.25], ["Y", "8f", 0, 0.2877, 0.6022], ["Al", "4a", 0, 0, 0], ["Al", "4c", 0, 0.2877, 0.25], ["Al", "8f", 0, 0.4252, 0.0969]], "relaxed_in": "r²SCAN", "starting_structure": "a calculated one from the Alexandria database"}, "values": {"filled_shells": {"Y 4d": {"electrons_per_atom": 2.0, "centre_eV": -1.46, "lower_mark_eV": -4.8, "upper_mark_eV": -0.2}, "Al 3p": {"electrons_per_atom": 2.4, "centre_eV": -2.31, "lower_mark_eV": -5.8, "upper_mark_eV": -0.5}}, "states_at_the_fermi_level_per_eV_per_atom": 0.71, "mean_states_per_eV_per_atom_in_ranges_from_the_fermi_level": {"−1.5 to 0 eV": 0.75, "−0.3 to 0 eV": 0.83, "0 to 0.3 eV": 0.74, "0 to 1.5 eV": 0.51}, "shares_at_the_fermi_level_percent": {"Y 4d": 62, "Al 3p": 29, "the rest": 9}, "states_at_the_fermi_level_per_eV_per_atom_of_its_element": {"Y 4d": 1.03, "Al 3p": 0.35}}, "ground_state": {"method": "r²SCAN", "program": "our DFT code", "energy_above_hull_meV_per_atom": 58, "magnetic_order": "none"}, "notes_on_the_results": {"notes": ["Within 1.5 eV of the Fermi level the density of states, per eV and atom and averaged over about 0.1 eV, is highest (0.89) at −0.70 eV. It stays above half of that from −2.28 to +0.88 eV, which reaches beyond those 1.5 eV. Within 1.5 eV of the Fermi level it is lowest (0.25) at +1.30 eV.", "The remaining notes are on the crystal's structure and ground state.", "Another structure of this formula, one from Alexandria in space group Immm, lies 32 meV per atom below the crystal."]}, "run_times": {"this_property": ["Our DFT code, r²SCAN single point with density of states (14 atoms, 243 k-points, 1,445-point k-mesh for the density of states): 22 s on 16 vCPUs (AMD EPYC)."]}}